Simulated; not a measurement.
{"formula": "Ba2PrSbO6", "space_group": "Fm-3m", "property": "lattice thermal conductivity", "of": {"temperature_K": 300}, "method": {"name": "harmonic phonons by finite displacements in r²SCAN", "program": "Our DFT code for the forces and phonopy 4.13 for the interpolation, with our own scripts for the force constants and sums", "known_error": "In our tests of r²SCAN, 11 of 136 crystals with a measured structure had an imaginary mode, and in 7 crystals whose lowest mode was at 20i to 73i cm⁻¹, VASP's lay within 9 cm⁻¹ of it."}, "notes": ["Our tests of these vibrations against measurement had no crystal with a partly filled 4f shell in the core.", "The values leave out spin–orbit coupling.", "The remaining notes are on the crystal's structure and ground state.", "A real form can lie above another if it is made at high pressure or temperature. DFT can also misrank two forms, as r²SCAN puts rutile above anatase, and hcp Co above bcc.", "Pr is calculated as trivalent, with its 4f electrons held in the core, so their moment and levels are left out. Its PAW file is pslibrary's, regenerated with an added f projector that was set by agreement with VASP.", "Pr's filled 4f level can really lie above the anions' bands, and narrow the gap greatly.", "The gap in r²SCAN is usually too narrow, unless a real 4f level lies inside it.", "The ground state's values with spin–orbit coupling are our DFT code's without it, plus the changes that VASP finds in r²SCAN, since our DFT code can't add it with our PAW files that hold 4f electrons in the core."], "caution": "Some of these results are doubtful; see the notes after them.", "structure": {"cell": {"a": 8.639}, "sites": [["Ba", "8c", 0.25, 0.25, 0.25], ["Pr", "4a", 0, 0, 0], ["Sb", "4b", 0.5, 0.5, 0.5], ["O", "24e", 0.2699, 0, 0]], "relaxed_in": "r²SCAN", "starting_structure": "a calculated one from the Materials Project"}, "values": {"conductivity_W_per_m_K": null}, "ground_state": {"method": "r²SCAN", "program": "our DFT code", "energy_above_hull_meV_per_atom": 8, "magnetic_order_without_4f_moments": "none"}, "notes_on_the_results": {"notes": ["No conductivity was calculated, since the Boltzmann equation needs every phonon to be real.", "There are imaginary modes at 6 of the 8 wavevectors that were calculated. The lowest calculated mode is 106i cm⁻¹ at Γ. It has 100% of its kinetic energy on O. O moves furthest. So the crystal would distort at 0 K, unless zero-point motion prevents it. Heat can make such a structure stable, which harmonic phonons can't show.", "The remaining notes are on the crystal's structure and ground state.", "The crystal lies 8 meV per atom above another structure of this formula, one from the Materials Project in space group R-3."]}, "run_times": {"this_property": ["Our DFT code, r²SCAN single point, 13 runs: from 5 s (10 atoms, 4×4×4 k-mesh) to 22 s (20 atoms, 32 k-points) on 4 vCPUs (AMD EPYC), summing to 3.5 min.", "Our DFT code, r²SCAN single point, 25 runs (40 atoms, 16 k-points): 14 to 27 s each on 16 vCPUs (AMD EPYC), summing to 7.1 min.", "Our DFT code, r²SCAN DFPT permittivity and Born charges with their ground state (10 atoms, 4×4×4 k-mesh, 4×4×4 k-mesh for the field's response in a reduced basis, 8×8×8 k-mesh for the sum of the electric susceptibility): 74 s on 4 vCPUs (AMD EPYC).", "phonopy, phonon spectrum and thermal properties from given force constants (10 atoms): 3 s on 4 vCPUs (AMD EPYC).", "phonopy, phonon density of states from given force constants (10 atoms): 3 s on 4 vCPUs (AMD EPYC).", "Together these used 2.2 vCPU-hours."]}}